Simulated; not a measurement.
{"formula": "Ca2IrH5", "space_group": "I4mm", "property": "band gap under pressure", "method": {"name": "r²SCAN, from cells of slightly less and more volume with the shape and atoms relaxed, at 0 K", "program": "dft", "known_error": "In our tests of r²SCAN on nine mostly stiff crystals without moments, the gap's dE/d ln V was on average 1.0 eV from the measured one and its dE/dP 7 meV per GPa, though a soft crystal's error per GPa can be many times that."}, "notes": ["The slopes leave out spin–orbit coupling, which can change them."], "caution": "Some of these results are doubtful; see the notes after them.", "structure": {"cell": {"a": 5.029, "c": 7.429}, "sites": [["Ca", "4b", 0, 0.5, 0], ["Ir", "2a", 0, 0, 0.2455], ["H", "2a", 0, 0, 0.0102], ["H", "8c", 0.2349, 0.2349, 0.2563]], "relaxed_in": "r²SCAN", "starting_structure": "a calculated one, made by putting other elements into a structure from the Materials Project or the Crystallography Open Database and relaxing it with the learned potential PET-OMat"}, "values": {"gap_slope_with_pressure_meV_per_GPa": 0.2, "gap_slope_with_log_volume_eV": -0.01, "least_direct_gap_slope_with_log_volume_eV": -0.01, "hydrostatic_bulk_modulus_GPa": 55.8}, "ground_state": {"method": "r²SCAN", "program": "dft", "energy_above_hull_meV_per_atom": 0, "band_gap_eV": 1.04, "band_gap_with_spin_orbit_eV": 1.05, "magnetic_order": "none"}, "notes_on_the_results": {"notes": ["With 2% less and more volume (steps of 0.02 in ln V), and the shape and atoms relaxed, the pressure changes by +1.16 and −1.07 GPa, which is a bulk modulus of 55.8 GPa. Each 1% of volume changes a by 0.34% and c by 0.32%.", "The r²SCAN gap changes by 0 meV when squeezed and by 0 meV when stretched, so dE/d ln V is −0.01 eV and dE/dP is 0.2 meV per GPa.", "The gap stays direct, so the least direct gap has nearly the same slope.", "A slope of under 1 eV in the volume is within the method's error, so even its sign is unsure.", "The remaining notes are on the crystal's structure and ground state.", "At its size, the gap in r²SCAN is typically 20 to 40% too narrow, by our tests, and can be under half the real one."]}, "run_times": {"this_property": ["r²SCAN relaxation in a fixed cell, 5 runs (8 atoms, 432 k-points): from 12 s (1 step) to 30 s (5 steps) on 4 vCPUs (Intel Xeon), summing to 89 s.", "r²SCAN single point with band energies, 3 runs (8 atoms, 5×5×5 k-mesh, bands at 42 k-points): 9 to 11 s each on 4 vCPUs (Intel Xeon), summing to 29 s.", "Together these used 7.9 vCPU-minutes."]}}